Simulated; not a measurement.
{"material": "amorphous SiO₂/largely crystalline HfO₂ with an oxide layer of Tm, at 10.9×10¹⁴ cations/cm²", "family": "thinner and thicker dipole layers between amorphous silica and largely crystalline hafnia", "design": {"dopant": "Tm", "codopant": null, "share": 50, "cations": 12}, "added_cations_1e14_per_cm2": {"Tm": 10.88}, "method": "Learned potentials made this structure. NEP89 quenched the two films, and PET-MAD relaxed them, and then, with every mass set to 25 u, melted the middle of the stack at 5000 K, held it at 3200 K for 4.5 ps, cooled it to 1400 K in 9 ps and then to 100 K, and relaxed it. r²SCAN in our DFT code at 500 eV (PAW, Γ point, dipole correction) then relaxed it for up to 12 steps, towards 0.12 eV/Å. Atoms tagged 0 stayed where the potentials put them, and those tagged 2 moved as one body. The undoped stacks' and crystalline oxides' values were calculated beforehand in our DFT code, with the same PAW files. A threshold shift is the vacuum step of a blank, which is the same stack with a layer of HfO₂, less this stack's. The learned potential is poor for open 4f shells, so it melted Lu in place of Tm, and only the DFT relaxation tells the two apart. There Tm is trivalent, with its 4f electrons held in the core, so their levels are left out of the gap. The blank's layer has as many cations as this one. What HSE06 adds to the blank is taken from a blank with eight. No cell was tested for whether bonds still join the silica to the hafnia.", "check_against_measurements": "At this dose the method failed its check. With La, Al and Y, mean shifts from the blank were 0.37 V off, where predicting no shift gives 0.29, though the three came out in the measured order. From the stack with no layer, which wasn't the check's zero, they were 0.20 V off. The measured values were interpolated or scaled from other doses, and the other elements and quantities are unchecked at this one. No measured shift was compared for Tm.", "limits": "There is no silicon channel, gate metal or fixed charge, and the layer was put at the interface by hand. The potentials have no explicit long-range electrostatics. PET-MAD's energies favour large dipoles more than r²SCAN's do, so it probably exaggerates differences between layers. The slab's free faces can set its gap. The melt's height is fixed by an assumed volume for each oxide, which the added thickness mostly repeats.", "note": "This is one small glass. Its step scatters from glass to glass by 0.6 to 1.2 V, depending on the layer, so only the mean of many is a prediction. A state's shares are as our DFT code divides it among the atoms, and another division would give other shares.", "caution": "Some of these results are doubtful; see the notes after them.", "zero_of_the_shifts": "The blank only adds HfO₂ to HfO₂, which should shift nothing, yet its vacuum step lies 0.41 ± 0.05 V from that of the stack with no layer, for an unknown cause. So the zero of these shifts is unsure by about that much, and those from the blank were mostly more negative than the measured ones. This layer's mean shift is negative from the blank and positive from the stack with no layer, so the calculation doesn't show which way it moves a threshold.", "threshold_shift_of_all_cells_V": {"mean": -0.392, "standard_error": 0.08, "cells": 128, "mean_from_the_stack_with_no_layer": 0.018}, "r2SCAN": {"vacuum_step_hafnia_less_silica_eV": -2.48, "slab_gap_eV": 3.674, "highest_filled_state_shares": {"O": 0.95, "Si": 0.03, "Hf": 0.0, "Tm": 0.01}, "lowest_empty_state_shares": {"O": 0.39, "Si": 0.0, "Hf": 0.61, "Tm": 0.0}, "threshold_shift_V": 0.589, "largest_force_left_eV_per_angstrom": 0.826, "dopants": {"Tm": {"effective_coordination_number": 5.32, "oxygen_bond_angstrom": 2.226, "share_of_its_oxygens_on_Si": 0.53, "share_of_its_oxygens_on_Hf": 0.47}}, "Si_O_Si_bridges": 37, "oxygens_on_one_Si": 22, "O_O_bonds": 0}, "structure_from_the_learned_potentials": {"cell_angstrom": [10.5, 10.5, 30.0], "elements": "O Si O O O O O O Si Si O O O Si O O O Si O O Si O O O Si Si O Si Si Si Si O O O O O O Si Si O Si O Si O O O O O Si Si O O O Si O O O Si O O Si O Si O O Si Si O O O O O Hf O O O Hf O O O O O O O O O Hf O Hf O O O O O O O Hf O O O O O Hf O Hf O O O Hf O Hf Hf Hf O O O Hf O Hf Hf O O O Hf Hf O Hf O Hf O O Hf O O O Hf O Hf Hf Hf O Hf O O Tm O O O O Tm Tm Tm O Tm Tm O O Tm Tm Tm O O O Tm O O Tm Tm O O O O O O", "tags": "110000110001111101010001101100011000100010010101110001001001010101101000212111222211222212122122111221111212222212121111211221222122111112122111111111111111111111111111111111", "positions_angstrom": [[6.654, 4.471, 11.667], [0.712, 1.244, 9.107], [7.84, 9.416, 5.484], [8.157, 5.403, 7.273], [1.144, 0.239, 5.731], [3.814, 4.537, 5.471], [7.061, 8.862, 10.095], [6.676, 0.913, 9.572], [5.002, 1.686, 6.006], [2.759, 5.348, 6.434], [5.724, 2.92, 5.26], [1.799, 0.373, 10.166], [4.524, 9.924, 9.853], [3.292, 10.382, 10.821], [4.367, 5.784, 12.269], [0.502, 4.067, 16.202], [7.448, 3.324, 8.782], [5.731, 5.782, 11.39], [1.737, 1.59, 7.853], [0.39, 1.451, 16.11], [8.158, 5.497, 5.646], [0.932, 2.723, 5.533], [3.029, 6.828, 5.852], [9.177, 4.916, 9.682], [7.451, 8.402, 11.646], [9.995, 9.21, 8.536], [10.05, 8.639, 10.01], [8.205, 0.539, 12.823], [6.322, 9.556, 6.05], [4.019, 7.942, 6.468], [8.679, 4.283, 8.324], [5.337, 5.824, 9.809], [2.775, 5.054, 14.447], [1.177, 5.092, 6.333], [6.14, 9.698, 7.668], [0.122, 8.522, 5.488], [2.254, 1.794, 14.167], [4.744, 5.787, 8.33], [5.435, 4.437, 5.715], [9.903, 0.354, 8.586], [9.889, 6.691, 13.076], [5.652, 0.36, 5.39], [0.051, 3.935, 6.111], [6.887, 1.075, 17.905], [9.838, 3.474, 7.505], [5.099, 2.933, 9.949], [8.956, 8.503, 7.524], [7.572, 1.94, 12.181], [0.095, 2.77, 17.077], [6.14, 2.334, 8.914], [4.578, 7.365, 7.905], [5.369, 8.294, 5.636], [9.338, 4.465, 5.157], [0.71, 1.301, 14.525], [8.583, 6.984, 5.246], [2.973, 9.179, 6.377], [0.262, 2.377, 10.181], [1.333, 9.26, 6.335], [5.412, 1.902, 7.552], [9.52, 5.159, 12.598], [9.041, 8.372, 5.902], [0.93, 10.268, 14.009], [1.845, 1.586, 6.233], [3.672, 1.151, 11.796], [5.596, 4.886, 7.277], [3.461, 4.665, 13.011], [6.101, 9.913, 9.285], [3.397, 1.702, 5.824], [7.162, 9.756, 12.5], [3.217, 5.222, 8.017], [0.969, 8.95, 7.891], [6.674, 5.241, 5.016], [6.4, 7.736, 24.557], [3.935, 9.456, 21.303], [10.356, 5.998, 24.931], [1.241, 2.597, 21.014], [6.482, 4.839, 16.743], [6.618, 4.212, 18.759], [2.298, 9.494, 24.978], [5.103, 9.485, 24.927], [2.616, 4.238, 23.154], [10.397, 4.249, 22.968], [8.994, 0.65, 19.369], [9.976, 6.427, 14.712], [2.299, 5.988, 24.972], [7.872, 0.739, 23.166], [6.398, 0.737, 24.554], [7.544, 9.49, 24.984], [10.48, 4.111, 20.879], [10.403, 0.74, 22.971], [9.209, 5.978, 21.339], [10.348, 2.501, 24.921], [2.622, 0.739, 23.163], [5.865, 9.09, 17.293], [5.153, 7.73, 22.969], [7.875, 7.743, 23.173], [2.87, 9.515, 19.433], [4.134, 0.754, 19.351], [3.893, 6.139, 21.235], [5.146, 4.235, 22.961], [2.292, 2.493, 24.973], [7.784, 6.197, 17.435], [5.332, 0.768, 20.933], [0.975, 5.7, 20.189], [2.619, 2.351, 19.349], [10.405, 7.755, 22.978], [0.87, 7.313, 12.893], [7.869, 4.245, 23.161], [3.737, 5.988, 23.444], [7.54, 2.49, 24.972], [8.987, 5.993, 23.457], [1.149, 4.242, 24.551], [4.261, 7.886, 16.857], [5.152, 0.732, 22.966], [8.944, 2.637, 17.245], [5.102, 5.981, 24.923], [5.25, 7.742, 20.887], [1.523, 0.419, 19.734], [2.681, 6.171, 19.294], [10.308, 7.654, 20.795], [5.097, 2.488, 24.92], [4.542, 0.803, 15.14], [1.58, 8.065, 19.922], [1.154, 7.743, 24.561], [1.149, 0.742, 24.555], [4.17, 7.698, 19.136], [3.738, 9.489, 23.45], [7.544, 5.986, 24.982], [8.982, 2.494, 23.448], [9.671, 9.494, 21.367], [10.354, 9.501, 24.942], [3.733, 2.489, 23.443], [3.986, 2.407, 21.273], [8.192, 0.729, 14.429], [3.436, 4.281, 19.324], [8.001, 2.43, 19.175], [7.673, 4.028, 15.277], [6.394, 4.238, 24.549], [10.39, 0.846, 20.828], [8.991, 9.494, 23.462], [2.623, 7.741, 23.166], [8.033, 5.877, 19.322], [9.141, 2.461, 21.272], [6.463, 6.221, 20.53], [7.371, 1.945, 15.87], [9.593, 0.223, 12.092], [0.749, 2.79, 18.549], [5.557, 3.003, 16.414], [6.377, 9.485, 20.364], [9.616, 4.294, 14.641], [3.142, 10.124, 13.994], [4.772, 0.649, 17.233], [5.081, 6.121, 16.397], [8.669, 3.737, 11.259], [1.719, 6.682, 15.19], [3.245, 8.237, 15.109], [3.185, 9.592, 17.507], [0.458, 9.154, 11.804], [3.633, 2.9, 15.444], [5.208, 4.217, 20.655], [2.366, 4.08, 11.998], [6.526, 2.288, 20.575], [8.903, 7.794, 19.356], [1.566, 2.251, 11.927], [2.767, 9.305, 11.91], [8.908, 7.823, 12.317], [7.572, 9.537, 18.611], [5.513, 2.468, 11.91], [4.508, 3.478, 13.47], [9.112, 4.193, 19.397], [2.468, 6.652, 17.336], [10.436, 2.443, 13.588], [3.128, 2.151, 17.412], [6.496, 7.127, 11.866]]}, "structure_after_r2SCAN": {"cell_angstrom": [10.5, 10.5, 30.0], "elements": "O Si O O O O O O Si Si O O O Si O O O Si O O Si O O O Si Si O Si Si Si Si O O O O O O Si Si O Si O Si O O O O O Si Si O O O Si O O O Si O O Si O Si O O Si Si O O O O O Hf O O O Hf O O O O O O O O O Hf O Hf O O O O O O O Hf O O O O O Hf O Hf O O O Hf O Hf Hf Hf O O O Hf O Hf Hf O O O Hf Hf O Hf O Hf O O Hf O O O Hf O Hf Hf Hf O Hf O O Tm O O O O Tm Tm Tm O Tm Tm O O Tm Tm Tm O O O Tm O O Tm Tm O O O O O O", "tags": "110000110001111101010001101100011000100010010101110001001001010101101000212111222211222212122122111221111212222212121111211221222122111112122111111111111111111111111111111111", "positions_angstrom": [[6.558, 4.423, 11.722], [0.671, 1.278, 9.066], [7.84, 9.416, 5.484], [8.157, 5.403, 7.273], [1.144, 0.239, 5.731], [3.814, 4.537, 5.471], [6.996, 8.8, 10.044], [6.771, 0.893, 9.552], [5.002, 1.686, 6.006], [2.759, 5.348, 6.434], [5.724, 2.92, 5.26], [1.751, 0.42, 10.131], [4.524, 10.025, 9.748], [3.265, 10.39, 10.686], [4.216, 5.859, 12.024], [0.794, 3.796, 15.887], [7.448, 3.324, 8.782], [5.696, 5.754, 11.347], [1.737, 1.59, 7.853], [0.33, 1.137, 15.976], [8.158, 5.497, 5.646], [0.932, 2.723, 5.533], [3.029, 6.828, 5.852], [9.147, 4.91, 9.7], [7.379, 8.348, 11.582], [9.995, 9.21, 8.536], [10.011, 8.586, 9.978], [8.222, 0.389, 12.802], [6.322, 9.556, 6.05], [4.019, 7.942, 6.468], [8.679, 4.283, 8.324], [5.443, 5.78, 9.751], [2.445, 5.321, 14.06], [1.177, 5.092, 6.333], [6.14, 9.698, 7.668], [0.122, 8.522, 5.488], [2.315, 1.822, 14.233], [4.744, 5.787, 8.33], [5.435, 4.437, 5.715], [9.903, 0.354, 8.586], [9.791, 6.643, 12.927], [5.652, 0.36, 5.39], [0.051, 3.935, 6.111], [6.836, 1.171, 17.276], [9.838, 3.474, 7.505], [5.136, 2.82, 10.029], [8.956, 8.503, 7.524], [7.452, 1.885, 12.571], [0.1, 2.593, 16.73], [6.152, 2.3, 8.924], [4.578, 7.365, 7.905], [5.369, 8.294, 5.636], [9.338, 4.465, 5.157], [0.761, 1.24, 14.396], [8.583, 6.984, 5.246], [2.973, 9.179, 6.377], [0.194, 2.407, 10.126], [1.333, 9.26, 6.335], [5.412, 1.902, 7.552], [9.512, 5.082, 12.52], [9.041, 8.372, 5.902], [1.031, 10.307, 13.63], [1.845, 1.586, 6.233], [3.593, 1.098, 11.792], [5.596, 4.886, 7.277], [3.209, 4.804, 12.704], [6.118, 9.926, 9.256], [3.397, 1.702, 5.824], [7.113, 9.703, 12.428], [3.217, 5.222, 8.017], [0.969, 8.95, 7.891], [6.674, 5.241, 5.016], [6.373, 7.779, 23.898], [3.946, 9.489, 20.665], [10.329, 6.041, 24.271], [1.249, 2.657, 20.567], [6.281, 4.747, 16.181], [6.556, 4.204, 18.189], [2.271, 9.537, 24.319], [5.076, 9.528, 24.268], [2.59, 4.282, 22.495], [10.37, 4.292, 22.308], [8.959, 0.707, 18.692], [9.876, 6.45, 14.57], [2.272, 6.031, 24.312], [7.846, 0.782, 22.507], [6.372, 0.78, 23.895], [7.518, 9.533, 24.324], [10.441, 4.126, 20.208], [10.377, 0.784, 22.311], [9.174, 6.031, 20.684], [10.322, 2.544, 24.262], [2.596, 0.782, 22.503], [5.868, 9.122, 16.704], [5.127, 7.774, 22.31], [7.848, 7.787, 22.514], [2.875, 9.548, 18.798], [4.148, 0.775, 18.76], [3.875, 6.192, 20.593], [5.119, 4.278, 22.302], [2.266, 2.536, 24.313], [7.655, 6.13, 16.754], [5.39, 0.758, 20.286], [0.913, 5.744, 19.542], [2.595, 2.343, 18.951], [10.378, 7.798, 22.319], [0.756, 7.323, 12.717], [7.842, 4.288, 22.502], [3.71, 6.031, 22.785], [7.513, 2.533, 24.313], [8.96, 6.037, 22.798], [1.122, 4.285, 23.891], [4.313, 7.934, 16.3], [5.125, 0.775, 22.307], [8.984, 2.799, 16.582], [5.075, 6.024, 24.263], [5.261, 7.802, 20.238], [1.556, 0.437, 19.231], [2.638, 6.232, 18.727], [10.263, 7.703, 20.128], [5.071, 2.532, 24.26], [5.097, 0.739, 14.464], [1.559, 8.119, 19.313], [1.128, 7.787, 23.901], [1.123, 0.786, 23.896], [4.159, 7.764, 18.521], [3.712, 9.532, 22.79], [7.518, 6.03, 24.322], [8.956, 2.537, 22.788], [9.617, 9.543, 20.695], [10.328, 9.545, 24.282], [3.706, 2.532, 22.784], [4.0, 2.443, 20.651], [8.472, 0.358, 14.412], [3.369, 4.32, 18.726], [7.944, 2.481, 18.514], [7.454, 3.961, 14.724], [6.368, 4.281, 23.89], [10.352, 0.91, 20.156], [8.964, 9.537, 22.802], [2.596, 7.784, 22.506], [7.985, 5.926, 18.64], [9.108, 2.513, 20.626], [6.435, 6.261, 19.879], [7.128, 1.831, 15.071], [9.504, 0.268, 11.836], [0.523, 2.685, 18.292], [5.245, 2.98, 16.01], [6.404, 9.511, 19.699], [9.531, 4.296, 14.624], [3.337, 10.288, 13.619], [4.691, 0.871, 16.61], [4.835, 6.014, 15.934], [8.592, 3.667, 11.207], [1.59, 7.079, 14.732], [3.352, 8.334, 14.576], [3.184, 9.677, 16.865], [0.47, 9.204, 11.688], [3.17, 3.515, 15.362], [5.187, 4.267, 20.001], [2.159, 4.166, 11.689], [6.528, 2.317, 19.981], [8.898, 7.815, 18.642], [1.524, 2.263, 11.821], [2.789, 9.214, 11.681], [8.828, 7.77, 12.205], [7.603, 9.606, 17.87], [5.402, 2.448, 12.055], [4.162, 3.633, 13.342], [9.051, 4.26, 18.743], [2.386, 6.779, 16.811], [10.48, 2.427, 13.517], [2.911, 2.159, 17.004], [6.418, 7.096, 11.877]]}, "notes_on_the_results": {"known_limit": "Where our DFT code holds a lanthanide's 4f shell in the core, it uses pslibrary's PAW files with an added f projector. That projector was set by agreement with VASP, so a repeat in VASP isn't wholly independent. "}, "run_times": ["melt and quench of 2 cells with the learned potential PET-MAD, 64 runs (174 atoms): 3,238 to 5,021 s each on 4 vCPUs (AMD EPYC).", "r²SCAN relaxation in our DFT code, 128 runs (174 atoms): 156 to 1,093 s each on 16 vCPUs (AMD EPYC, Intel Xeon).", "HSE06 single point in our DFT code, 4 runs (174 atoms): 609 to 1,750 s each on 16 vCPUs (AMD EPYC, Intel Xeon)."]}